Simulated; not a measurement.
{"step": "Al(C2H5)3* + Ti(N(CH3)2)2Cl2* → Al(C2H5)3Cl* + Ti(N(CH3)2)2Cl*", "face": "γ-TiAl(110)", "about": "Part of a network of reactions for the thermal atomic layer deposition of TiAl on itself. The slab was cut from the crystal at rev-vdW-DF2's lattice (a = 2.808, c = 4.064 Å), and is 8.4 Å thick, with its lowest 57% of atoms held and Al outermost. Its indices are those of the usual four-atom cell, whose a is √2 times that one. In rev-vdW-DF2 it had the lowest surface energy, by only 1 to 3%, of 8 endings of 5 low-index faces that aren't polar, each in its smallest cell, at chemical potentials midway between those of the film's equilibria with its two neighbouring solids. In rev-vdW-DF2's tests of this slab with Cl, CO and an adatom, a finer k-mesh than the energies' moved an energy of adsorption by up to 0.02 eV (1.3%), a wider cell (where the site was the same) by 0.02 eV (1.4%), and more held layers by 0.09 eV (6.0%), where the percentages are of those energies' mean size. The film is taken to be this form of the crystal, though it may grow in another, or be amorphous. The clean slab has no moment in rev-vdW-DF2, but r²SCAN+rVV10 has a magnetic state that is 5 meV an atom lower, which isn't used.", "method": "Plane-wave PAW DFT in our DFT code. rev-vdW-DF2 made the structures and vibrations, from starts that learned potentials proposed, and r²SCAN+rVV10, optB88-vdW and RPBE are single points on those structures. optB88-vdW is close kin to rev-vdW-DF2, so their agreement shows little, and RPBE has no dispersion, so it binds large fragments too weakly. A star marks what is adsorbed. Each fragment is alone in its cell on a clean face, where a film that grows is crowded and rough. Energies are electronic, with no zero-point energy unless they say so. The slab is Al64Ti48, with its lowest 64 atoms held, in a cell of 1.83 nm² by 27.5 Å, with a dipole correction. Its k-mesh is 2×2 shifted for structures and 2×2 shifted for energies, which are extrapolated from a Gaussian smearing of 0.2 eV. Each energy had a search for lower electronic states. rev-vdW-DF2's also tested for a magnet, and the other methods have spin only where it found one. Wavenumbers are with the slab held still, so by the reduced mass the stretch of a bond to one of its atoms is too low, by up to about half where that atom is much the lighter. Reactants and products are each at their lowest found, and apart, from runs that aren't among those timed here. For a metal complex that any cycle doses, a whole silane, H2, O2, O3 and N2O, that is only among the forms in which it lands from the gas. Atoms count as bonded within 1.22 times the sum of their covalent radii plus 0.1 Å, and hollows of different stacking aren't told apart.", "search": "The learned potential PET-MAD began 36 scans and 80 guesses with the bonds half made, and refined the lowest, which it also tried at 24 other places. Another learned potential climbed from 32 copies of the lowest tops. DFT tried 2 of the lowest paths, and a lower one may exist. Moves between sites and conformers are taken to be faster than the step. One calculator jumped between all these structures, which is the likely cause of any warning on its trajectory's energy.", "known_errors": ["Against 15 barriers of small molecules on Ru, Rh, Ir and NiAl, derived from measurements (three are those of functionals that match molecular beams, one of them RPBE), the mean absolute error was 0.41 eV (46% of the mean size) in rev-vdW-DF2, 0.50 (55%) in r²SCAN+rVV10, 0.35 (39%) in optB88-vdW and 0.16 (18%) in RPBE. On average rev-vdW-DF2 put the 7 from the gas 0.56 eV (77%) too low, the 5 splittings on the surface 0.29 eV (31%) too low and the 3 recombinations 0.28 eV (22%) too high. In rev-vdW-DF2, 29 differences between them of over 0.2 eV (0.87 on average) were 58% off, and 86% had the right sign. So rev-vdW-DF2 missed our pass mark (0.2 eV and 25%, with differences under 50% off and 85% right in sign). RPBE met it. Trends between faces are barely tested. No measured case had a halogen, a precursor or a large ligand, or was on Mo or a silicide.", "In all 26 whole reactions that were checked against tabulated enthalpies (of metal halides, carbonyls and RuO₄), all four methods put the way from the gaseous precursor to the film too far uphill, by a mean 1.6 to 1.9 eV a molecule (47% to 57% of the mean size). Their spread doesn't show this error, and how it's shared among the steps is unknown.", "A random 162 steps were searched again on PET-MAD alone, about three times as hard and from another seed. In rev-vdW-DF2 its top was over 0.1 eV lower (about 14% of a typical barrier) in 24, and that much higher in 11. Only 10 of the lower ones were converged saddles that lead to the products, and those were at most 0.5 eV lower.", "As a test of the program alone, VASP made r²SCAN+rVV10 single points on the same structures for 1099 steps of smaller fragments without spin. Its barriers differed from our DFT code's by a mean 0.004 eV (0.6% of their mean size), and by at most 0.03."], "outcome": "The top is a saddle that was converged on DFT's forces, with a negative curvature along its mode. DFT relaxations from its two sides gave the structures before and after it. Those could stop at 0.05 eV/Å, so either may be a shelf and no true minimum.", "top_above_the_reactants_eV": {"rev-vdW-DF2": 0.88, "r²SCAN+rVV10": 1.07, "optB88-vdW": 0.8, "RPBE": 1.15, "range": "0.35 eV, 36% of their mean size (0.27 eV without RPBE)"}, "reaction_energy_eV": {"rev-vdW-DF2": 0.28, "r²SCAN+rVV10": 0.42, "optB88-vdW": 0.13, "RPBE": -0.33, "range": "0.75 eV, 259% of their mean size (0.29 eV without RPBE)", "signs": "differ, but only by RPBE's"}, "rates": {"about": "By transition-state theory, at kT/h over the highest in free energy of the top and the two sides, with no tunnelling, diffusion or count of equivalent paths. Where two fragments meet, a constant is per site, and is to be multiplied by both coverages. The adsorbate's atoms vibrate harmonically on a rigid slab, with imaginary modes and those under 50 cm⁻¹ raised to that, which understates the entropy of what is loosely bound.", "°C": [200, 300, 400], "forward": {"rev-vdW-DF2_zero_point_change_to_the_top_eV": 0.01, "rev-vdW-DF2_prefactor_over_the_top_at_300_°C_per_s": "6.9e+12", "log10_rate_constant_per_s": {"rev-vdW-DF2": [3.4, 5.0, 6.2], "r²SCAN+rVV10": [1.4, 3.4, 4.8], "optB88-vdW": [4.2, 5.7, 6.8], "RPBE": [0.4, 2.6, 4.1], "range": [3.8, 3.1, 2.7], "range_without_RPBE": [2.8, 2.3, 2.0]}}, "backward": {"rev-vdW-DF2_zero_point_change_to_the_top_eV": 0.06, "rev-vdW-DF2_prefactor_over_the_top_at_300_°C_per_s": "2.4e+10", "log10_rate_constant_per_s": {"rev-vdW-DF2": [3.4, 4.6, 5.4], "r²SCAN+rVV10": [2.9, 4.2, 5.1], "optB88-vdW": [2.6, 3.9, 4.9], "RPBE": [-6.1, -3.2, -1.3], "range": [9.5, 7.8, 6.7], "range_without_RPBE": [0.8, 0.7, 0.5]}}}, "in_rev-vdW-DF2": {"apart": {"Al(C2H5)3*": "Al to 2 Al and 1 Ti; C to 1 Al (×2)", "Ti(N(CH3)2)2Cl2*": "Ti to 4 Al and 1 Ti; N to 1 Al (×2); Cl to 1 Al (×2)", "Al(C2H5)3Cl*": "C to 1 Al; Cl to 1 Al", "Ti(N(CH3)2)2Cl*": "Ti to 4 Al and 1 Ti; N to 1 Al (×2)"}, "along_the_path": {"before": {"eV_against_the_top_on_the_structures_mesh": -0.81, "parting_Ti23–Cl42_Å": 2.37, "forming_Al1–Cl42_Å": 3.43, "bonded": "Al to 3 Al and 1 Ti; C to 1 Al; Ti to 4 Al and 1 Ti; N to 1 Al (×2); Cl to 1 Al (×2)"}, "top": {"eV_against_the_top_on_the_structures_mesh": 0.0, "parting_Ti23–Cl42_Å": 3.58, "forming_Al1–Cl42_Å": 2.98, "bonded": "Al to 1 Al; C to 1 Al; Ti to 4 Al and 1 Ti; N to 1 Al (×2); Cl to 2 Al; Cl to 1 Al"}, "after": {"eV_against_the_top_on_the_structures_mesh": -0.52, "parting_Ti23–Cl42_Å": 5.19, "forming_Al1–Cl42_Å": 2.57, "bonded": "Al to 2 Al; C to 1 Al; Ti to 4 Al and 1 Ti; N to 1 Al (×2); Cl to 1 Al (×2)"}}, "at_the_top": {"bonds_to_the_slab_Å": {"Al1–Al(s)": [2.61], "C16–Al(s)": [2.15], "Ti23–Ti(s)": [2.71], "Ti23–Al(s)": [2.79, 2.8, 2.88, 3.12], "N28–Al(s)": [1.97], "N37–Al(s)": [2.0], "Cl42–Al(s)": [2.45, 2.57], "Cl43–Al(s)": [2.43]}, "own_bonds_Å": {"Al1–C2": 2.02, "C2–C5": 1.53, "Al1–C9": 2.0, "C9–C12": 1.54, "Al1–C16": 2.34, "C16–C19": 1.53, "Ti23–N28": 2.22, "C24–N28": 1.48, "N28–C29": 1.48, "Ti23–N37": 2.18, "C33–N37": 1.47, "N37–C38": 1.47, "Ti23–Cl43": 2.4}, "bader_charge_e": -2.48, "bader_charges_e": {"Al1": 1.82, "C2": -0.63, "C5": 0.02, "C9": -0.63, "C12": 0.03, "C16": -0.81, "C19": 0.01, "Ti23": 1.18, "C24": 0.3, "N28": -1.36, "C29": 0.28, "C33": 0.29, "N37": -1.35, "C38": 0.3, "Cl42": -0.86, "Cl43": -0.74}, "work_function_eV": {"clean": 4.27, "with_it": 3.97}, "d_band_centre_of_the_bonded_atoms_when_clean_eV": 1.13, "largest_move_of_a_slab_atom_Å": 0.4, "wavenumbers_cm-1": "49i 36 46 62 70 74 81 90 93 97 103 122 133 135 139 155 161 165 168 179 181 189 193 200 206 215 225 229 233 242 246 251 262 265 277 286 296 303 309 313 322 377 398 405 483 500 516 557 583 620 633 887 890 896 897 908 930 937 959 973 988 1002 1015 1019 1068 1069 1088 1098 1122 1123 1157 1158 1177 1196 1196 1207 1220 1226 1349 1355 1361 1380 1383 1385 1389 1396 1412 1413 1419 1422 1424 1428 1435 1436 1437 1438 1442 1443 1447 1451 1453 1453 2864 2876 2878 2881 2893 2896 2898 2905 2909 2912 2920 2923 2926 2929 2934 2939 2946 2960 2960 2963 2978 2980 2991 3020 3022 3056 3062", "structure_Å": "Al1 0.00 0.00 2.01; C2 1.51 -0.98 2.92; H3 1.05 -1.49 3.78; H4 1.82 -1.78 2.23; C5 2.77 -0.24 3.39; H6 2.56 0.49 4.19; H7 3.53 -0.93 3.79; H8 3.27 0.33 2.58; C9 -1.71 0.34 2.99; H10 -2.44 -0.45 2.75; H11 -2.17 1.28 2.62; C12 -1.51 0.41 4.51; H13 -2.45 0.60 5.05; H14 -1.09 -0.53 4.91; H15 -0.81 1.21 4.80; C16 0.87 2.14 2.34; H17 0.89 1.46 3.21; H18 1.94 2.40 2.24; C19 0.07 3.37 2.76; H20 0.25 4.21 2.07; H21 0.33 3.71 3.78; H22 -1.02 3.18 2.76; Ti23 0.30 -6.15 1.51; C24 -2.08 -7.94 2.83; H25 -1.66 -7.95 3.85; H26 -3.18 -8.05 2.91; H27 -1.70 -8.81 2.28; N28 -1.77 -6.67 2.13; C29 -2.52 -5.61 2.83; H30 -3.57 -5.91 2.96; H31 -2.50 -4.67 2.27; H32 -2.10 -5.42 3.84; C33 2.08 -4.36 3.12; H34 1.31 -3.67 2.79; H35 3.02 -3.78 3.24; H36 1.80 -4.74 4.12; N37 2.26 -5.47 2.17; C38 3.25 -6.39 2.77; H39 3.41 -7.25 2.11; H40 2.91 -6.77 3.75; H41 4.21 -5.86 2.92; Cl42 -0.93 -2.83 2.06; Cl43 0.89 -8.31 2.38; Al(s) 0.71 1.77 0.23; Ti(s) 0.29 -6.00 -1.20; Al(s) -2.07 -6.81 0.18; Al(s) 0.43 -3.45 -0.04; Al(s) 0.31 -8.52 0.03; Al(s) 2.64 -5.04 0.26; Al(s) -1.88 -1.86 0.02"}}, "notes": ["Whatever has over nine atoms other than H is in a wider cell than the rest. Each energy is taken against its own cell's clean slab.", "Past the top further bonds part, to give Ti(N(CH3)2)2Cl* + Al(C2H5)2Cl* + C2H5*, so the path doesn't end at the equation's products, and any backward rate follows only from detailed balance."], "run_times": ["a search for a fragment's poses with the learned potential PET-MAD (134 atoms): 4,304 s on 16 vCPUs (Intel Xeon).", "a search for a step's saddles with the learned potential PET-MAD (155 atoms): 8,438 s on 16 vCPUs (AMD EPYC).", "rev-vdW-DF2 search for a saddle and its ends in our DFT code, with the learned potential PET-MAD choosing the steps (155 atoms): 3,531 s on 16 vCPUs (AMD EPYC).", "rev-vdW-DF2 relaxation of a slab in our DFT code (112 atoms): 58 s on 16 vCPUs (AMD EPYC).", "rev-vdW-DF2 single point on a slab in our DFT code, with a search for lower electronic states, 3 runs (112 to 155 atoms): 32 to 831 s each on 16 vCPUs (AMD EPYC).", "r²SCAN+rVV10 single point on a slab in our DFT code, with a search for lower electronic states, 2 runs (112 to 155 atoms): 96 to 228 s each on 16 vCPUs (AMD EPYC, Intel Xeon).", "optB88-vdW single point on a slab in our DFT code, with a search for lower electronic states, 2 runs (112 to 155 atoms): 53 to 109 s each on 16 vCPUs (AMD EPYC).", "RPBE single point on a slab in our DFT code, with a search for lower electronic states, 2 runs (112 to 155 atoms): 35 to 69 s each on 16 vCPUs (AMD EPYC, Intel Xeon).", "searches for saddles and their ends with a learned potential, and not DFT (155 atoms): 23 s on one shared H100.", "rev-vdW-DF2 force constants of an adsorbate by finite differences in our DFT code, 8 runs (155 atoms): 840 to 1,818 s each on 16 vCPUs (AMD EPYC, Intel Xeon)."]}